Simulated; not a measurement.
{"formula": "C14H18Cl2HgN2", "space_group": "P-4b2", "property": "band gap", "method": {"name": "HSE06, without phonons or spin–orbit coupling, but for the values that name the coupling", "program": "dft"}, "notes": ["The change that spin–orbit coupling makes to the gap is from HSE06 made self-consistent with it."], "structure": {"cell": {"a": 14.021, "c": 3.855}, "sites": [["N", "4g", 0.1148, 0.6148, 0], ["H", "4g", 0.3079, 0.8079, 0], ["H", "8i", 0.0221, 0.713, 0.2074], ["H", "8i", 0.1243, 0.9215, 0.0366], ["H", "8i", 0.0986, 0.1974, 0.5991], ["H", "8i", 0.0741, 0.8708, 0.4149], ["Hg", "2c", 0, 0.5, 0], ["C", "4g", 0.2532, 0.7532, 0], ["C", "8i", 0.0944, 0.7024, 0.1144], ["C", "8i", 0.1276, 0.1378, 0.748], ["C", "8i", 0.1621, 0.7747, 0.1207], ["Cl", "4h", 0.3998, 0.8998, 0.5]], "relaxed_in": "r²SCAN+rVV10", "starting_structure": "a measured one from the Crystallography Open Database"}, "values": {"band_gap_eV": 4.11, "gap_type": "indirect", "valence_top_at": "Γ", "conduction_bottom_at": "Z", "least_direct_gap_eV": 4.35, "least_direct_gap_at": "Z", "band_gap_with_spin_orbit_eV": 4.05, "least_direct_gap_with_spin_orbit_eV": 4.3}, "ground_state": {"method": "r²SCAN+rVV10", "program": "dft", "energy_above_hull_meV_per_atom": 165, "band_gap_eV": 3.07, "band_gap_with_spin_orbit_eV": 3.01, "magnetic_order": "none"}, "notes_on_the_results": {"on_the_method": {"known_error": "In our tests on ten ionic halides to which it gave 4 to 6 eV, HSE06 was 1.1 to 2.6 eV narrower than the measured band gap."}}, "run_times": {"this_property": ["HSE06 single point with band energies, 2 runs (74 atoms, 6 k-points): 38 s (bands at 1 k-point) and 44 s (bands at 4 k-points) on 16 vCPUs (AMD EPYC).", "HSE06+SOC single point with band energies (74 atoms, 6 k-points, bands at 1 k-point): 2.0 min on 32 vCPUs (AMD EPYC).", "Together these used 87 vCPU-minutes."]}}